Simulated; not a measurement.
{"formula": "Li2TlSb", "space_group": "Fm-3m", "property": "band gap", "method": {"name": "HSE06, without phonons or spin–orbit coupling, but for the values that name the coupling", "program": "dft", "known_error": "In our tests on 56 compounds of Tl, Pb or Bi, HSE06 without spin–orbit coupling missed the measured gap by 0.5 eV on average, and was usually too wide."}, "notes": ["The change that spin–orbit coupling makes to the gap is from HSE06 made self-consistent with it.", "The gap with the coupling is the one to compare with measurement.", "In our tests on 16 gaps under 4 eV, HSE06 with the coupling was 0.2 eV narrower than measured on average, and it can be 1 eV narrower in an ionic crystal.", "The remaining notes are on the crystal's structure and ground state.", "The ground state's two gaps alone don't show whether spin–orbit coupling has inverted the bands."], "caution": "Some of these results are doubtful; see the notes after them.", "values": {"band_gap_eV": 0.51, "gap_type": "direct", "valence_top_at": "L", "conduction_bottom_at": "L", "least_direct_gap_eV": 0.51, "band_gap_with_spin_orbit_eV": 0.14, "least_direct_gap_with_spin_orbit_eV": 0.14}, "structure": {"cell": {"a": 7.047}, "sites": [["Li", "8c", 0.25, 0.25, 0.25], ["Tl", "4a", 0, 0, 0], ["Sb", "4b", 0.5, 0.5, 0.5]], "relaxed_in": "r²SCAN", "starting_structure": "a calculated one from the Alexandria database"}, "ground_state": {"method": "r²SCAN", "program": "dft", "energy_above_hull_meV_per_atom": 39, "band_gap_eV": 0.53, "band_gap_with_spin_orbit_eV": 0.13, "magnetic_order": "none"}, "notes_on_the_results": {"notes": ["In so narrow a gap the coupling may have inverted the bands, which this calculation doesn't check."]}, "run_times": {"this_property": ["HSE06 single point with band energies (4 atoms, 6×6×6 k-mesh, bands at 1 k-point): 8 s on 16 vCPUs (AMD EPYC).", "HSE06+SOC single point (4 atoms, 6×6×6 k-mesh): 56 s on 16 vCPUs (Intel Xeon).", "HSE06+SOC single point with band energies, 4 runs (4 atoms, 6×6×6 k-mesh): from 51 s (bands at 4 k-points) to 88 s (bands at 3 k-points) on 16 vCPUs, summing to 4.2 min.", "Together these used 84 vCPU-minutes."]}}